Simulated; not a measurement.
{"formula": "Ta2PtSe7", "space_group": "C2/m", "property": "one free layer's structure and bands, and the energy to peel it off the crystal", "method": {"name": "r²SCAN+rVV10", "program": "dft", "known_error": "In our tests its exfoliation energies lay within the wide scatter of measurements for three crystals and 35% under the one measurement for a fourth, and of gapless layers only graphene has been compared, whose work function it put 0.3 eV too low."}, "notes": ["The layer's values leave out spin–orbit coupling.", "The shortest contact between the crystal's layers is Se–Se.", "The layer was relaxed with about 14 Å of vacuum between its images, keeping its symmetry, and wasn't tested for distortions or unstable vibrations. Its cell is converged to about 0.3% by its stress, with any steps made between relaxations in fixed cells.", "The space group and the ground state are the bulk crystal's, as are the sizes of the errors in the later notes, though their warnings about the method hold for the layer too."], "values": {"exfoliation_energy_meV_per_Å2": 22.4, "exfoliation_energy_meV_per_atom": 75, "layer_band_gap_eV": 0.0, "layer_work_function_eV": 5.24, "layer_magnetic_order": "none", "layer_thickness_between_outermost_nuclei_Å": 5.89, "layer_strain_when_freed_percent": {"least": 0.1, "greatest": 0.2}, "layer_spacing_in_the_crystal_Å": 6.71, "shortest_contact_between_layers_Å": 3.4}, "structure": {"free_layer": {"layer_group_in_its_standard_setting": "p2_1/m11", "cell": {"a": 3.551, "b": 18.861, "gamma": 90.0}, "columns": ["element", "x", "y", "height_Å"], "atoms": [["Pt", 0.75, 0.2247, -0.686], ["Pt", 0.25, 0.7753, 0.686], ["Ta", 0.25, 0.4213, -1.257], ["Ta", 0.25, 0.0969, -0.176], ["Ta", 0.75, 0.9031, 0.176], ["Ta", 0.75, 0.5787, 1.257], ["Se", 0.75, 0.471, -2.947], ["Se", 0.75, 0.3364, -2.347], ["Se", 0.25, 0.1732, -2.197], ["Se", 0.25, 0.8573, -1.444], ["Se", 0.75, 0.0186, -1.427], ["Se", 0.25, 0.5635, -0.69], ["Se", 0.75, 0.6992, -0.334], ["Se", 0.25, 0.3008, 0.334], ["Se", 0.75, 0.4365, 0.69], ["Se", 0.25, 0.9814, 1.427], ["Se", 0.75, 0.1427, 1.444], ["Se", 0.75, 0.8268, 2.197], ["Se", 0.25, 0.6636, 2.347], ["Se", 0.25, 0.529, 2.947]], "relaxed_in": "r²SCAN+rVV10"}, "bulk_crystal": {"cell": {"a": 14.217, "b": 3.547, "c": 18.822, "beta": 109.31}, "sites": [["Pt", "4i", 0.1899, 0, 0.2093], ["Ta", "4i", 0.2688, 0, 0.908], ["Ta", "4i", 0.3478, 0, 0.6016], ["Se", "4i", 0.0272, 0, 0.4187], ["Se", "4i", 0.0694, 0, 0.2934], ["Se", "4i", 0.1421, 0, 0.9891], ["Se", "4i", 0.2336, 0, 0.6955], ["Se", "4i", 0.2982, 0, 0.4475], ["Se", "4i", 0.3499, 0, 0.1706], ["Se", "4i", 0.4218, 0, 0.8717]], "relaxed_in": "r²SCAN+rVV10", "starting_structure": "a calculated one from the Materials Project"}}, "ground_state": {"method": "r²SCAN+rVV10", "program": "dft", "energy_above_hull_meV_per_atom": 4, "magnetic_order": "none"}, "notes_on_the_results": {"notes": ["The layer's bands touch or nearly do, so in this method any gap is under 0.05 eV."]}, "run_times": {"this_property": ["r²SCAN+rVV10 single point, 13 runs (20 atoms): from 24 s (48 k-points, cell with vacuum) to 1.9 min (480 k-points) on 16 vCPUs (AMD EPYC), summing to 17 min.", "r²SCAN+rVV10 relaxation in a fixed cell, 4 runs (20 atoms, 48 k-points, cell with vacuum): from 46 s (6 steps) to 73 s (8 steps) on 16 vCPUs (AMD EPYC), summing to 3.9 min.", "r²SCAN+rVV10 single point with band energies, 3 runs (20 atoms, 48 k-points, cell with vacuum): from 47 s (bands at 26 k-points) to 1.9 min (bands at 98 k-points) on 16 vCPUs (AMD EPYC), summing to 3.9 min.", "Together these used 6.7 vCPU-hours."]}}